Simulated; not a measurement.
{"material": "amorphous B₄₂Si₃₀N₁₉O₉ at 2.638 g/cm³", "nominal_atomic_percent": {"B": 42.0, "N": 19.0, "O": 9.0, "Si": 30.0}, "how_its_cells_were_made": "Learned potentials (NEPs) cooled 6 melts of about 100 atoms (starting temperature 3400 to 3900 K) at 7.7 to 33 K/ps, at the stated density. Of several coolings of each, the amorphous one of lowest energy was annealed by the learned potential PET-MAD. The amorphous ones were 6 from NEP89. VASP, in r²SCAN+rVV10 without spin, then relaxed each glass's atoms at 0 K. Springs hindered gas molecules from forming while it was hot. The density is an input. So fast a quench leaves far more dangling bonds than a real film has, and the composition may really crystallise or unmix.", "cell": "Number 1 of 6. One cell's values scatter about the glass's.", "atoms_in_the_cell": {"B": 41, "N": 19, "O": 9, "Si": 29}, "structure": {"method": "A learned potential's quench, last relaxed in r²SCAN+rVV10 by our DFT code.", "cubic_cell_side_angstrom": 10.163, "positions_angstrom": {"B": [[4.61, 2.29, 9.64], [0.45, 4.62, 1.45], [9.02, 8.65, 9.64], [4.93, 3.8, 0.14], [4.52, 3.07, 8.07], [4.38, 8.0, 0.5], [8.15, 0.65, 7.4], [2.5, 9.53, 2.59], [0.15, 7.65, 8.96], [3.22, 6.85, 1.16], [5.9, 3.73, 4.1], [7.45, 3.06, 2.51], [9.73, 3.42, 2.01], [7.94, 1.64, 8.87], [5.32, 8.57, 5.11], [0.34, 3.44, 5.94], [2.91, 5.9, 10.02], [4.67, 7.27, 9.15], [1.78, 8.36, 8.96], [9.92, 7.57, 0.51], [9.36, 7.33, 2.03], [0.38, 6.3, 1.36], [8.46, 0.05, 2.05], [4.1, 3.8, 2.64], [0.34, 6.55, 3.06], [2.7, 8.45, 1.25], [1.84, 1.58, 10.06], [0.12, 10.15, 5.36], [3.53, 5.26, 7.37], [7.4, 4.8, 0.99], [7.92, 9.05, 7.52], [4.15, 5.41, 4.78], [9.06, 8.85, 1.24], [9.05, 1.27, 5.87], [6.91, 5.17, 9.02], [3.39, 1.24, 0.08], [9.96, 0.72, 7.31], [1.62, 7.27, 0.26], [10.12, 6.39, 4.74], [8.85, 3.07, 0.54], [6.82, 0.25, 1.48]], "N": [[8.12, 7.97, 6.37], [4.67, 5.61, 6.26], [0.35, 3.86, 7.3], [8.67, 3.5, 3.09], [9.33, 2.69, 5.54], [1.42, 3.86, 5.04], [7.42, 3.24, 1.02], [6.24, 2.7, 3.16], [4.65, 4.43, 3.91], [7.22, 5.38, 7.61], [0.68, 0.76, 0.14], [5.7, 3.05, 7.21], [2.98, 6.17, 4.38], [9.89, 6.59, 7.97], [8.92, 2.61, 9.32], [3.16, 2.74, 2.87], [6.84, 4.18, 5.05], [9.02, 5.52, 5.4], [2.18, 5.89, 6.99]], "O": [[3.49, 3.96, 7.79], [5.7, 4.69, 9.5], [7.9, 8.46, 8.75], [5.5, 7.57, 8.1], [7.83, 5.42, 10.0], [3.79, 6.17, 8.85], [1.46, 2.8, 9.37], [7.05, 5.51, 2.09], [4.65, 4.18, 1.43]], "Si": [[0.84, 5.29, 8.07], [9.97, 1.24, 1.59], [6.0, 8.67, 1.37], [3.3, 1.18, 6.1], [8.54, 0.01, 4.12], [8.52, 3.97, 4.74], [9.62, 8.29, 5.25], [3.49, 1.15, 2.02], [5.36, 0.42, 5.11], [1.96, 9.43, 5.83], [0.36, 9.82, 8.96], [1.64, 5.59, 5.29], [1.59, 4.49, 10.04], [6.48, 1.71, 0.11], [2.49, 7.74, 7.24], [6.34, 1.38, 7.0], [8.54, 6.29, 6.92], [2.24, 2.48, 4.34], [4.43, 0.82, 8.25], [4.73, 7.53, 6.63], [3.57, 9.0, 4.23], [2.34, 6.81, 2.87], [3.35, 9.48, 9.64], [7.43, 7.12, 2.5], [6.15, 4.56, 6.54], [0.13, 2.48, 8.29], [1.07, 0.59, 3.5], [5.63, 1.07, 2.87], [7.18, 8.19, 4.65]]}}, "density": {"method": "It's an input.", "g_per_cm3": 2.64}, "pressure": {"method": "The static pressure at that density, in r²SCAN+rVV10 by our DFT code.", "known_error": "It was within 1.5 GPa of VASP's in 19 films. It depends on the quench, and isn't a prediction of a deposited film's stress.", "gpa": 1.6}, "thermal_conductivity": {"method": "Calculated by the harmonic theory of Allen and Feldman, in r²SCAN+rVV10 without spin, by our plane-wave PAW DFT code. That relaxed the cell's atoms again at its volume, to 0.003 eV/Å, and found its force constants by perturbation theory, at 500 eV and the k-point (¼, ¼, ¼). They were interpolated to 4×4×4 wavevectors, with the long-ranged forces of the Born charges. A mode's diffusivity sums its couplings to the others by the heat flux, and we gave that sum's delta function a Gaussian's standard deviation of 1.8 meV, which is four spacings of the lower half of the modes. The modes have Bose–Einstein statistics, and the structure is frozen at every temperature. Anharmonicity, the long free paths of sound waves, any electrons' heat and a film's interfaces are left out.", "known_error": "It failed its check, and can read far too low. For 17 films of silicon nitride, silicon and carbon at room temperature, it gave a median 0.7 of the measured value, and 0.4 to 1.0 for eight in ten. It told them apart no better than one constant does. Hydrogenated silicon came out at a third of the measured value, and a bulk diamond-like carbon at under a tenth. Three carbon films read 0.8 to 1.5 at room temperature, and 0.4 to 0.9 at 100 K.", "cautions": ["Some of these results are doubtful; see the notes after them."], "at_300_k_w_per_m_k": 1.05, "along_x_y_and_z_at_300_k_w_per_m_k": [0.92, 0.981, 1.24], "by_temperature_w_per_m_k": {"100 K": 0.439, "150 K": 0.674, "200 K": 0.843, "250 K": 0.962, "300 K": 1.05, "400 K": 1.15, "500 K": 1.22, "600 K": 1.26}, "notes_on_the_results": {"cautions": ["In this cell, halving or doubling the Gaussian changes the value at 100 K by 12%."]}}, "dielectric_response": {"method": "Perturbation theory in r²SCAN+rVV10 by our DFT code, on a shifted 2×2×2 mesh, with the ions' part from the harmonic modes at Γ. One soft mode can dominate that part in a cell.", "known_error": "These weren't checked against measurements, and defect levels in a quenched cell's gap can inflate them. In 16 cells the electronic constant was a median 7% above that of a method in VASP, and the static one 11%.", "electronic_dielectric_constant": 12.0, "static_dielectric_constant": 19.1, "mean_born_charges_e": {"B": 0.57, "N": -3.0, "O": -2.5, "Si": 1.94}}, "run_times": ["r²SCAN+rVV10 relaxation, perturbation theory with a field and Allen–Feldman sums in our DFT code (98 atoms): 485 s on 16 vCPUs (AMD EPYC)."]}